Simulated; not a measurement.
{"formula": "Ba8RhAu2Zn", "space_group": "P2/m", "property": "Mössbauer parameters", "of": {"nucleus": "197Au"}, "method": {"name": "r²SCAN", "program": "dft", "known_error": "Those of linear gold(I) were 11 to 38% too small, and those of square-planar gold(III) up to 1.9 mm/s off, most of all where the measured one is near zero. These runs use the DFT code's usual PAW data, as the ground state did."}, "notes": ["The hyperfine field rests on the calculated magnetic order, leaves out its orbital and dipolar parts, which can be as large, and isn't given as a value. It has hardly been tested at this nucleus, and may be several times off.", "Spin–orbit coupling is left out, which can move the gradients at and beside Au. In our tests it moved some heavy elements' by next to nothing, and Bi's in Bi₂Se₃ by over half.", "The gradients are those of the magnetic state, whose order, uneven filling of the orbitals or slight distortion can give a site a gradient or an asymmetry that the structure's symmetry forbids.", "Where the asymmetry is near 1, the signs and Vzz's axis say little.", "The line was fitted to shifts from −1.47 to +2.45 mm/s, so one outside that range may be further off."], "caution": "The crystal's structure or ground state is in some doubt; see the notes after the results.", "values": {"sites": {"Au": {"isomer_shift_mm_per_s": null, "quadrupole_splitting_mm_per_s": 0.46, "Vzz_1e21_V_per_m2": 3.81, "asymmetry": 0.9, "Vzz_axis": "along b", "contact_hyperfine_field_T": null}}}, "structure": {"cell": {"a": 7.654, "b": 9.739, "c": 7.723, "beta": 90.78}, "sites": [["Ba", "2m", 0.2737, 0, 0.7027], ["Ba", "2n", 0.2931, 0.5, 0.6839], ["Ba", "4o", 0.2049, 0.2277, 0.1842], ["Rh", "1a", 0, 0, 0], ["Au", "2l", 0.5, 0.2453, 0.5], ["Zn", "1b", 0, 0.5, 0]], "relaxed_in": "r²SCAN", "starting_structure": "a calculated one from the Alexandria database"}, "ground_state": {"method": "r²SCAN", "program": "dft", "energy_above_hull_meV_per_atom": 44, "magnetic_order": "antiferromagnetic"}, "notes_on_the_results": {"notes": ["The parameters are for atoms at rest. Velocities are for the γ ray of 77.3 keV. The splitting has the sign of eQVzz, for the ground level's tabulated quadrupole moment Q of +547 mb (Stone, IAEA, INDC(NDS)-0833, 2021).", "At Au the isomer shift comes out as +8.62 mm/s.", "At Au the calculation gives a contact hyperfine field of zero.", "The isomer shift is against a source in Pt, from the density at the nucleus by a straight line that is fitted to the measured shifts of 12 sites. It misses those by nearly a fifth of their range, so the shift isn't given as a value.", "The remaining notes are on the crystal's structure and ground state.", "DFT often gives a metal weak moments that the real one lacks, so this one's may not be real."]}, "run_times": {"this_property": ["r²SCAN single point with electric field gradients (24 atoms, 180 k-points, spin-polarised): 17 min on 16 vCPUs (Intel Xeon).", "r²SCAN single point with electric field gradients on a coarser k-mesh as a check (24 atoms, 80 k-points, spin-polarised): 3.7 min on 16 vCPUs (Intel Xeon).", "Together these used 5.4 vCPU-hours."]}}